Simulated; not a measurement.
{"formula": "AgCuHgSiS4", "space_group": "I-4", "property": "electronic permittivity and Born charges", "method": {"name": "HSE06 perturbation theory, with the ions held, on the structure from r²SCAN", "program": "dft", "known_error": "In our tests of HSE06 on 19 crystals without moments, the electronic permittivity was typically 2% from the measured one, and at worst 35% too low."}, "notes": ["The structure's stability wasn't tested in HSE06.", "The values leave out spin–orbit coupling.", "The remaining notes are on the crystal's structure and ground state.", "r²SCAN puts Cu's and Ag's filled d levels too high, so such a compound's gap is typically 0.6 to 1.1 eV too narrow, and can close."], "caution": "Some of these results are doubtful; see the notes after them.", "values": {"electronic_permittivity": null, "refractive_index": null, "principal_refractive_indices": null, "birefringence": null, "reflectance_below_the_gap": null, "electronic_polarisability_Å3_per_formula_unit": null, "electronic_permittivity_tensor": null, "born_charges_e": null}, "structure": {"cell": {"a": 5.574, "c": 10.658}, "sites": [["Ag", "2a", 0, 0, 0], ["Cu", "2b", 0, 0, 0.5], ["Hg", "2c", 0, 0.5, 0.25], ["Si", "2d", 0, 0.5, 0.75], ["S", "8g", 0.1969, 0.2662, 0.6278]], "relaxed_in": "r²SCAN", "starting_structure": "a calculated one from the Open Quantum Materials Database"}, "ground_state": {"method": "r²SCAN", "program": "dft", "energy_above_hull_meV_per_atom": 7, "magnetic_order": "none"}, "notes_on_the_results": {"notes": ["The numbers that follow are only as calculated, and are too unsure to count as results. The response to a field didn't converge with the k-points of our usual mesh, and no finer one was run.", "Electronic permittivity ε∞, with the ions held: 6.71 in the plane of a and b and 6.07 along c, with a mean of 6.50. Well below the gap and above the vibrations, the mean gives a refractive index of 2.549, and the birefringence is 0.128, with the lower index for a field along c.", "Born charges in e, as means over directions: Ag +1.05, Cu +0.85, Hg +2.72 (principal values +1.91, +3.12 and +3.12), Si +2.97 (principal values +2.43, +3.24 and +3.24), S −1.90 (principal values −3.00, −1.51 and −1.18).", "Where the gap without exact exchange is narrow or closed, as it is here, HSE06's electronic permittivity can be far off."]}, "run_times": {"this_property": ["HSE06 single point (8 atoms, 4×4×4 k-mesh): 36 s on 16 vCPUs (Intel Xeon).", "HSE06 DFPT permittivity and Born charges with their ground state (8 atoms, 4×4×4 k-mesh): 11 min on 16 vCPUs (Intel Xeon).", "Together these used 3.0 vCPU-hours."]}}